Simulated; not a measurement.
{"formula": "Y5Zr3Ni16As12", "space_group": "P-62m", "property": "surface energy and work function", "of": {"face": "(1 1 -2 0)", "terminations": ["Y2Ni3, with ZrAs2 at 0.82 Å beneath it as cut", "2 Ni, with 2 Y at 0.23 Å beneath it as cut"]}, "method": {"name": "r²SCAN on a slab", "program": "dft", "known_error": "In our r²SCAN tests, work functions were 0.2 eV too low on average and up to 0.7 (37 faces of 16 crystals), and five elements' mean surface energies within 21% of measurement; compounds' are untested."}, "notes": ["The slab has no spin, so any moment that Ni would take up at the face is left out.", "The surface stress is rough: in our test on one face of a metal, it went from 0.8 to 1.9 N/m with the mesh and the thickness.", "The cut breaks 23.3 Y–Ni (3.06 to 3.19 Å), 9.3 Y–As (2.97 to 3.03 Å), 8.1 Ni–As (2.26 to 2.41 Å), 4.7 Ni–Ni (2.79 Å), 4.7 Zr–Ni (2.97 Å) and 1.2 Zr–As (2.65 Å) bonds per nm², for the two new faces together.", "The slab's two sides differ, so its energy and stress are their means, and any pair of numbers is in the order of the terminations.", "The slab is bare and stoichiometric. A learned potential (PET-OMat) chose its cut and starting positions, from which r²SCAN relaxed it, with its middle held. A reconstruction may have been missed, and no other thickness was tried."], "structure": {"cell": {"a": 12.68, "c": 3.914}, "sites": [["Y", "2c", "1/3", "2/3", 0], ["Y", "3g", 0.1857, 0, 0.5], ["Zr", "3f", 0.5671, 0, 0], ["Ni", "1a", 0, 0, 0], ["Ni", "3g", 0.7247, 0, 0.5], ["Ni", "6j", 0.1847, 0.8079, 0], ["Ni", "6k", 0.1204, 0.4855, 0.5], ["As", "3f", 0.3582, 0, 0], ["As", "3f", 0.8219, 0, 0], ["As", "6k", 0.1734, 0.6962, 0.5]], "relaxed_in": "r²SCAN", "starting_structure": "a calculated one from the Materials Project", "slab": {"atoms": 72, "thickness_A": 12.7, "surface_cell": {"a": 3.91, "b": 21.96, "gamma": 90.0}}}, "values": {"mean_surface_energy_J_per_m2": 1.45, "work_function_eV": [3.15, 3.65], "mean_tensile_surface_stress_averaged_over_directions_N_per_m": -0.6, "outer_atoms_move_out_from_slab_middle_A": [{"Y": -0.35, "Ni": {"least": -0.36, "greatest": -0.21}}, {"Ni": -0.56}]}, "ground_state": {"method": "r²SCAN", "program": "dft", "energy_above_hull_meV_per_atom": 0, "magnetic_order": "none"}, "run_times": {"this_property": ["The learned potential PET-OMat, first guess at the structure, which DFT may not use (36 atoms): 12 s on 4 vCPUs (AMD EPYC).", "The learned potential PET-OMat, screening and relaxations of candidate slabs, 3 runs (at most 112 atoms): from 1.8 min (5 faces) to 2.5 min (1 face) on 16 vCPUs, summing to 6.4 min.", "r²SCAN relaxation in a fixed cell, 4 runs (cell with vacuum): from 61 s (36 atoms, 30 k-points, 6 steps) to 10 min (108 atoms, 20 k-points, 8 steps) on 16 vCPUs, summing to 24 min.", "r²SCAN single point, 7 runs: from 41 s (36 atoms, 70 k-points, cell with vacuum) to 14 min (108 atoms, 28 k-points, cell with vacuum) on 16 vCPUs, summing to 31 min.", "Together these used 16 vCPU-hours.", "These runs were for 4 cuts of its faces together."]}}